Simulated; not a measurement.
{"material": "amorphous Ga₃₆Sn₂₄In₂₀Zn₂₀ oxide", "nominal_atomic_percent": {"Ga": 14.29, "In": 7.94, "O": 60.32, "Sn": 9.52, "Zn": 7.94}, "how_its_cells_were_made": "The learned potential PET-MAD-S 1.6 cooled 6 melts of about 99 atoms (starting temperature 3100 to 4000 K) at 69 to 87 K/ps, with its pressure corrected to DFT's, to 45% of their starting temperature, and then to 300 K in a few ps. VASP, in r²SCAN+rVV10 without spin, then relaxed each glass's atoms and volume at 0 K. Springs kept the hot anions from pairing. So fast a quench leaves more disorder than a real glass has, and the composition may really crystallise or unmix.", "cell": "Number 3 of 6. One cell's values scatter about the glass's.", "atoms_in_the_cell": {"Ga": 14, "In": 8, "O": 59, "Sn": 9, "Zn": 8}, "structure": {"method": "A learned potential's quench, last relaxed in r²SCAN+rVV10 by our DFT code.", "cubic_cell_side_angstrom": 10.694, "positions_angstrom": {"Ga": [[4.35, 1.56, 4.69], [8.82, 10.4, 9.53], [2.53, 1.85, 10.2], [1.51, 3.82, 1.44], [3.34, 6.09, 2.67], [0.7, 6.57, 2.43], [4.8, 5.23, 0.49], [7.62, 1.96, 7.68], [8.18, 8.52, 6.54], [2.24, 5.18, 5.09], [0.35, 6.05, 7.25], [1.18, 9.72, 10.63], [9.15, 7.57, 9.36], [9.88, 0.19, 6.4]], "In": [[0.47, 0.69, 3.13], [8.92, 8.88, 1.67], [1.75, 6.22, 10.1], [5.44, 10.29, 7.04], [5.79, 7.27, 8.92], [6.89, 3.96, 4.14], [9.94, 2.88, 9.59], [7.43, 0.15, 3.86]], "O": [[9.62, 4.87, 7.05], [1.95, 0.26, 9.46], [0.24, 2.45, 7.6], [2.28, 7.6, 2.36], [6.31, 0.77, 1.74], [5.04, 6.27, 2.04], [1.57, 9.79, 4.18], [1.84, 5.14, 8.17], [9.24, 0.07, 2.55], [2.85, 2.44, 1.27], [7.7, 6.63, 8.28], [9.05, 1.25, 10.49], [7.52, 5.61, 2.83], [8.1, 3.42, 8.78], [6.34, 8.44, 6.46], [4.99, 3.01, 3.65], [7.5, 9.62, 0.02], [3.35, 2.85, 8.71], [1.09, 3.14, 10.36], [6.15, 1.12, 8.3], [3.82, 0.66, 3.15], [4.51, 6.72, 7.26], [0.47, 2.66, 2.51], [5.74, 4.2, 8.13], [5.53, 3.51, 0.57], [4.49, 1.11, 10.54], [9.25, 4.46, 4.32], [0.43, 9.6, 6.6], [1.28, 6.64, 5.8], [7.85, 2.29, 3.27], [8.82, 7.11, 0.43], [5.87, 0.71, 5.29], [7.8, 3.06, 6.17], [1.6, 10.32, 1.61], [4.53, 9.09, 1.39], [3.85, 5.95, 4.48], [1.69, 5.18, 3.28], [9.3, 7.34, 5.77], [0.43, 5.51, 0.96], [8.38, 10.12, 5.61], [8.57, 8.97, 8.31], [2.17, 8.26, 10.06], [4.01, 6.05, 9.65], [10.1, 7.61, 3.14], [6.4, 5.96, 10.49], [6.66, 5.61, 5.56], [4.56, 8.55, 4.08], [10.09, 9.29, 10.47], [5.15, 9.22, 9.15], [0.0, 6.81, 8.86], [9.01, 0.81, 7.92], [3.59, 9.44, 6.95], [7.34, 8.82, 3.06], [8.86, 3.73, 0.84], [10.26, 1.43, 5.07], [2.97, 5.07, 1.04], [3.48, 4.08, 6.23], [2.99, 1.34, 5.93], [1.16, 3.72, 5.49]], "Sn": [[5.63, 10.21, 0.19], [3.07, 9.45, 2.8], [9.94, 3.29, 5.8], [7.55, 4.87, 7.37], [2.12, 2.77, 7.03], [7.9, 5.43, 0.91], [5.12, 7.15, 5.44], [4.72, 2.07, 1.8], [3.88, 4.95, 7.97]], "Zn": [[8.75, 6.42, 4.17], [0.29, 8.26, 5.08], [8.14, 1.57, 1.4], [2.15, 10.22, 6.01], [3.07, 9.25, 8.73], [5.37, 2.62, 9.39], [5.77, 7.96, 2.52], [9.48, 3.42, 2.72]]}}, "density": {"method": "The volume that VASP's r²SCAN+rVV10 gave after the learned potential's quench.", "known_error": "It was 4% from the measured density (root mean square) in 45 oxide glasses and dense films.", "g_per_cm3": 6.02}, "thermal_conductivity": {"method": "Calculated by the harmonic theory of Allen and Feldman, in r²SCAN+rVV10 without spin, by our plane-wave PAW DFT code. That relaxed the cell's atoms again at its volume, to 0.003 eV/Å, and found its force constants by perturbation theory, at 500 eV and Γ. They were interpolated to 4×4×4 wavevectors, with the long-ranged forces of the Born charges. A mode's diffusivity sums its couplings to the others by the heat flux, and we gave that sum's delta function a Gaussian's standard deviation of 1 meV, which is four spacings of the lower half of the modes. The modes have Bose–Einstein statistics, and the structure is frozen at every temperature. Anharmonicity, the long free paths of sound waves, any electrons' heat and a film's interfaces are left out.", "known_error": "It usually reads low, and it failed its check on films. For about 55 bulk oxide glasses at room temperature, it gave a median 0.8 of the measured value, and 0.65 to 1.1 for eight in ten. About a quarter of those were measured as diffusivities, which we multiplied by our own heat capacities. For 19 oxide and nitride films the median was 0.8 too, but that range was 0.5 to 1.6, and it predicted the changes between one laboratory's films no better than assuming none. In–Zn and In–Ga–Zn oxides read 0.45 to 0.75, and no oxide of Hf or Zr could be checked. Other temperatures are nearly unchecked, and the cold values can be much lower still, as Si₃N₄'s was at 100 K.", "at_300_k_w_per_m_k": 0.785, "along_x_y_and_z_at_300_k_w_per_m_k": [0.792, 0.744, 0.817], "by_temperature_w_per_m_k": {"100 K": 0.454, "150 K": 0.589, "200 K": 0.679, "250 K": 0.741, "300 K": 0.785, "400 K": 0.839, "500 K": 0.868, "600 K": 0.886}}, "dielectric_response": {"method": "Perturbation theory in r²SCAN+rVV10 by our DFT code, on a shifted 2×2×2 mesh, with the ions' part from the harmonic modes at Γ. One soft mode can dominate that part in a cell.", "known_error": "These weren't themselves checked against measurements. In 356 oxide cells both constants were a median 2% above those of a method in VASP, whose static constant erred by about 25% against measured oxides. That one was 1.6 to 1.8 times too high for five of nine films with much La or Zr, and only 0.4 to 0.6 of the four highest measured constants, those of Nb₂O₅, SrTa₂O₆, LaLuO₃ and a bismuth borate.", "electronic_dielectric_constant": 4.09, "static_dielectric_constant": 12.8, "mean_born_charges_e": {"Ga": 2.95, "In": 3.34, "O": -2.04, "Sn": 3.95, "Zn": 2.11}}, "run_times": ["r²SCAN+rVV10 relaxation, perturbation theory with a field and Allen–Feldman sums in our DFT code (98 atoms): 661 s on 16 vCPUs (AMD EPYC)."]}